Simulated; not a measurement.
{"formula": "Cu6TiMoSe8", "space_group": "P-42m", "property": "optical response and colour of a metal", "method": {"name": "r²SCAN", "program": "dft", "known_error": "In our tests on 21 metals, its reflectance near 633 nm missed the measured one by 4 percentage points in the median, but by 19 to 28 in copper, TiN and AuAl₂, and in an earlier test by 38 in VN."}, "notes": ["The spectrum is that of independent particles, without local fields or spin–orbit coupling. The free electrons' damping isn't calculated, but taken as 0.1 eV. The transitions between bands are smeared by 0.1 eV, and their lifetimes, which would smooth peaks and dips, are left out.", "A reflectance is a flat surface's at normal incidence, and the colour is that of its mirror reflection in daylight. They and ε are means over polarisations. The film is free-standing and has that mean ε, and the sunlight is AM1.5G. The sphere is far smaller than the wavelength, and a value for a range is a mean over photon energy.", "r²SCAN puts the filled d bands of Cu too high, so any transitions from them begin too low, in a true metal by some tenths of an eV.", "The remaining notes are on the crystal's structure and ground state.", "r²SCAN puts Cu's and Ag's filled d levels too high, so such a compound's gap is typically 0.6 to 1.1 eV too narrow, and can close."], "caution": "Some of these results are doubtful; see the notes after them.", "structure": {"cell": {"a": 5.605, "c": 11.167}, "sites": [["Cu", "2e", 0.5, 0, 0], ["Cu", "2f", 0.5, 0, 0.5], ["Cu", "2g", 0, 0, 0.2494], ["Ti", "1a", 0, 0, 0], ["Mo", "1c", 0, 0, 0.5], ["Se", "4n", 0.2461, 0.2461, 0.3748], ["Se", "4n", 0.2499, 0.2499, 0.8746]], "relaxed_in": "r²SCAN", "starting_structure": "a calculated one, made by putting other elements into a structure from the Materials Project or the Crystallography Open Database and relaxing it with the learned potential PET-OMat"}, "values": {"unscreened_plasma_energy_of_free_electrons_eV": null, "polarisation_of_plasmon_and_onset": "none, as they are those of the mean ε", "lowest_plasmon_eV": null, "interband_onset_eV": 0.41, "reflectance_percent": {"450 nm": 33, "550 nm": 31, "633 nm": 28, "650 nm": 28}, "permittivity_at_633_nm": {"ε1": 8.7, "ε2": 4.1}, "interband_ε2": {"0.5 eV": 1.9, "0.75 eV": 3.0, "1 eV": 6.2, "1.25 eV": 8.5, "1.5 eV": 4.4, "2 eV": 4.0, "3 eV": 8.2, "5 eV": 4.9}, "colour_CIELAB": {"L*": 62, "a*": -2, "b*": -4, "C*": 5}, "sunlight_absorbed_by_an_opaque_piece_percent": 69, "daylight_through_a_10_nm_film_percent": 54, "width_of_hyperbolic_range_eV": 0.0, "absorption_of_a_small_sphere_in_water_um2_per_um3": {"400 to 700 nm": 8.8, "700 to 1350 nm": 4.1}, "mean_interband_ε2_from_800_to_2500_nm": 5.2}, "ground_state": {"method": "r²SCAN", "program": "dft", "energy_above_hull_meV_per_atom": 0, "magnetic_order": "none"}, "notes_on_the_results": {"notes": ["In this method it is a semimetal, whose few free carriers depend on how the Fermi level is smeared. Their plasma energy comes out about 0.4 eV (0.5 across c and 0.1 along c), which is too rough to count as a value, and the plasmon gets none either.", "Up to 8 eV, the mean ε₂ of the transitions between bands has local peaks of 8.6 at 1.2 eV, 10 at 3.5 eV, 6.4 at 5.6 eV and 6.3 at 6.7 eV. It first reaches 1 at 0.41 eV.", "Between 0.5 and 5 eV, a small sphere of it in water absorbs with its most prominent peak at 4.20 eV, where its cross-section for each volume is 41 μm² per μm³ and ε is 1.4 + 5.3i for the polarisation that absorbs most. The sphere's plasmon needs ε₁ near −3.5 and a small ε₂.", "From 3.60 eV to 3.73 eV, ε₁ is negative for one polarisation and positive for another. But to count as hyperbolic it has to be larger in size than ε₂ in both, and no such range is 0.05 eV wide. Within that stretch it comes nearest at 3.68 eV, where ε is 2.8 + 8.4i across c and −0.63 + 7.4i along c."]}, "run_times": {"this_property": ["r²SCAN single point with independent-particle optics (16 atoms, 192 k-points, 48-point k-mesh for the optics, 244 bands, k·p interpolation between the k-points): 3.0 min on 4 vCPUs (AMD EPYC)."]}}